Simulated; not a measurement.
{"formula": "Na3La2NpTe6", "space_group": "C2/m", "property": "electric field gradients and quadrupole couplings", "method": {"name": "r²SCAN+rVV10", "program": "dft", "known_error": "In our tests on 74 crystals, none a known magnet or with a U, 83 quadrupole couplings lay typically 10% from the measured ones, but small ones can be far off, and in four salts with nearly degenerate d orbitals Fe's Mössbauer splittings were mostly 1.6 to 3 times too large."}, "notes": ["The gradients are for atoms at rest. Vzz is the tensor's principal value of largest size. A coupling is the size of eQVzz/h, for the isotope's tabulated quadrupole moment Q (Stone, IAEA, INDC(NDS)-0833, 2021). A site's number counts its element's sites in the structure's order.", "Spin–orbit coupling is left out, which can move the gradients at and beside Np and Te. In our tests it moved some heavy elements' by next to nothing, and Bi's in Bi₂Se₃ by over half.", "The gradients are those of the magnetic state, whose order, uneven filling of the orbitals or slight distortion can give a site a gradient or an asymmetry that the structure's symmetry forbids. Where it makes a site's atoms differ, the largest is given. An NQR line leaves out the hyperfine field of that order, which would split it.", "The remaining notes are on the crystal's structure and ground state.", "A partly filled 5f shell has several states in r²SCAN, and a calculation can end in one that is up to 0.1 eV per atom above the lowest, with another gap and another ranking of the magnetic orders.", "The ground state's moments on neptunium are the spins alone, without the orbital moments that spin–orbit coupling brings. The real moments on neptunium, and their order, may be quite different, or they may vanish.", "With moments on an open 5f shell, the gap in r²SCAN+rVV10 was typically one to two thirds of HSE06's in our tests, both without spin–orbit coupling, which may narrow them.", "With spin–orbit coupling a gap in r²SCAN+rVV10 is usually too narrow, so it needn't be nearer the real one than the gap without.", "r²SCAN+rVV10 can choose the wrong magnetic order, or give one to a crystal that really has none."], "caution": "The crystal's structure or ground state is in some doubt; see the notes after the results.", "structure": {"cell": {"a": 7.937, "b": 13.767, "c": 7.856, "beta": 109.73}, "sites": [["Na", "2a", 0, 0, 0], ["Na", "4g", 0, 0.3321, 0], ["La", "4h", 0, 0.1666, 0.5], ["Np", "2d", 0, 0.5, 0.5], ["Te", "4i", 0.2533, 0, 0.7442], ["Te", "8j", 0.2454, 0.3355, 0.7446]], "relaxed_in": "r²SCAN+rVV10", "starting_structure": "a calculated one from the Alexandria database"}, "values": {"sites": {"Na1": {"Vzz_1e21_V_per_m2": 0.113, "asymmetry": 0.07, "Vzz_axis": "towards a neighbouring Te", "isotope": "23Na", "quadrupole_coupling_size_MHz": 0.283, "highest_NQR_line_MHz": 0.142}, "Na2": {"Vzz_1e21_V_per_m2": -0.069, "asymmetry": 0.05, "Vzz_axis": "towards a neighbouring Te", "isotope": "23Na", "quadrupole_coupling_size_MHz": 0.174, "highest_NQR_line_MHz": 0.087}, "La": {"Vzz_1e21_V_per_m2": 1.49, "asymmetry": 0.1, "isotope": "139La", "quadrupole_coupling_size_MHz": 7.44, "highest_NQR_line_MHz": 1.59}, "Np": {"Vzz_1e21_V_per_m2": null}, "Te1": {"Vzz_1e21_V_per_m2": -0.86, "asymmetry": 0.23}, "Te2": {"Vzz_1e21_V_per_m2": 1.33, "asymmetry": 0.26}}}, "ground_state": {"method": "r²SCAN+rVV10", "program": "dft", "energy_above_hull_meV_per_atom": 0, "magnetic_order": "antiferromagnetic", "kind_of_order_is_decided_in_this_method": false}, "notes_on_the_results": {"notes": ["In 10²¹ V/m², Vzz comes out as +3.09 (asymmetry 0.46) at Np. That isn't given as a value, since the f shell may be partly filled, and this calculation can't be relied on for which of its orbitals are filled.", "The remaining notes are on the crystal's structure and ground state.", "The magnetic order is undecided, since the lowest states are too close to rank with confidence.", "The gap depends on the order: in r²SCAN+rVV10 and on the same k-points, another state, with a net moment of 4.0 μB per formula unit, has a gap that is 0.17 eV narrower.", "The ground state's band edges weren't searched for again with spin–orbit coupling, so its gap with that may be too wide."]}, "run_times": {"this_property": ["r²SCAN+rVV10 single point with electric field gradients (24 atoms, 48 k-points, spin-polarised): 8.3 min on 16 vCPUs (Intel Xeon)."]}}